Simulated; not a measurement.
{"formula": "KLi2CeBr6", "space_group": "R3", "property": "magnetic ground state among collinear orders", "method": {"name": "r²SCAN+U (U = 1 eV on Ce)", "program": "dft", "known_error": "On oxides and halides of Ce and uranium we have tested it on only two measured magnets, which are too few to give its error."}, "notes": ["The moments are spins alone, and a site's is that within a sphere whose radius is about 0.4 of its atom's shortest bond.", "The electrons with a U may settle in several states, and this is the lowest that a search found in this cell. The moment on Ce is the spin alone, without the orbital moment, which opposes the spin and is usually larger.", "In our tests on UO₂, CeO₂ and CeF₃, the gap in r²SCAN+U was about 1 to 3 eV too narrow (against the measured gaps in Chen and Kaltsoyannis, J. Phys. Chem. C 126, 11426, 2022; Lukens et al., Chemical Science, 2023; and Itoh et al., Journal of Luminescence, 2009)."], "caution": "Some of these results are doubtful; see the notes after them.", "structure": {"cell": {"a": 7.338, "c": 19.649}, "sites": [["K", "3a", 0, 0, 0], ["Li", "3a", 0, 0, 0.2108], ["Li", "3a", 0, 0, 0.7172], ["Ce", "3a", 0, 0, 0.5184], ["Br", "9b", 0.0003, 0.3628, 0.4548], ["Br", "9b", 0.0827, 0.7437, 0.2848]], "relaxed_in": "r²SCAN+U (U = 1 eV on Ce)", "starting_structure": "a calculated one from the Alexandria database"}, "values": {"magnetic_order": "ferromagnetic", "kind_of_order_is_decided_in_this_method": false, "net_moment_μB_per_formula_unit": 1.0, "magnetisation_T": 0.038, "site_moments_μB": {"Ce": 1.01}}, "ground_state": {"method": "r²SCAN+U", "program": "dft", "energy_above_hull_meV_per_atom": 45}, "notes_on_the_results": {"notes": ["The magnetic order is undecided, since the lowest states are too close to rank with confidence. One of them has opposed spins and no net moment, and the values are for another. The spins lie 7.3 Å or more apart and hardly couple, so they would be paramagnetic at all but the lowest temperatures.", "This is the lowest state found from five collinear starts. With the full k-points, and relaxed only where that promised a gain, the best other state, in which the share of Ce–Ce pairs that are opposed is 2/3 at 7.34 Å and 1/3 at 7.80 Å, lies within 0.1 meV per Ce of it."]}}